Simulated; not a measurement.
{"formula": "Na2PbUS4", "space_group": "P2/m", "property": "relaxed structure and formation energy", "method": {"name": "r²SCAN", "program": "dft", "known_error": "On compounds of Pa to Cm in our tests, with or without rVV10, it missed over 50 measured formation enthalpies by 0.07 to 0.08 eV per atom and 147 volumes by 2.2% on average. Its competing phases and elements may have used any of our builds. Put on one zero, their energies agreed within 0.13 meV per atom in nine of ten, but about one magnetic run in fifty ended in another state."}, "notes": ["A learned potential took the relaxation's first steps, and DFT finished it. No distortion of lower symmetry was looked for, except any that an order of spins or orbitals brings, so the crystal may be unstable against one.", "The values with spin–orbit coupling rest on a further run, with no atom moved and the spins started along c. All the others leave it out. With Pa to Cm we haven't tested the coupling's effect on the formation energy against measurement, and it can differ much between functionals and between programs.", "The hull is built from a list of measured and predicted phases of these elements, in the same method. Most of those were relaxed by a learned potential and then loosely by DFT, which in a few left the potential's cell as it was.", "In our tests the cohesive energies of Th to Cm missed by up to 1 eV per atom.", "Without spin–orbit coupling, which lowers free atoms of Tl, Pb, Bi and Po, the cohesive energy is too high.", "A label such as Na1 counts that element's sites, in the structure's order.", "The formation energy is relative to bcc Na, fcc Pb, α-U and orthorhombic S₈.", "Our list of phases has no other structure of this formula, so none was compared.", "A partly filled 5f shell has several states in r²SCAN, and a calculation can end in one that is up to 0.1 eV per atom above the lowest, with another gap and another ranking of the magnetic orders.", "The moments on uranium are the spins alone, without the orbital moment, which opposes the spin and is usually as large or larger. The real moments on uranium, and their order, may be quite different, or they may vanish.", "Uranium has no stable isotope, so this crystal is radioactive.", "Its gap is called direct or indirect in the zone of the magnetic cell, which is twice as large as the crystal's primitive cell and folds its bands. r²SCAN puts the filled 5f levels of uranium too high and the empty ones too low, so the real gap may be much wider than r²SCAN's.", "r²SCAN can choose the wrong magnetic order, or give one to a crystal that really has none."], "caution": "Some of these results are doubtful; see the notes after them.", "values": {"formation_energy_eV_per_atom": -1.436, "energy_above_hull_meV_per_atom": 20, "cohesive_energy_eV_per_atom": 4.22, "band_gap_eV": 0.7, "gap_is_direct": false, "least_direct_gap_eV": 0.92, "density_g_per_cm3": 5.27, "volume_Å3_per_atom": 24.38, "magnetic_order": "antiferromagnetic", "kind_of_order_is_decided_in_this_method": false, "net_moment_μB_per_formula_unit": 0.0, "formation_energy_with_spin_orbit_eV_per_atom": -1.403, "band_gap_with_spin_orbit_eV": 0.63, "dimensions_of_bonding": 3, "is_polar": false, "nearest_neighbours_Å": {"U–S": 2.67, "Na–S": 2.88, "Pb–S": 2.93}, "neighbours": {"Na1": "6 S (4 at 3.02 and 2 at 3.13 Å) [NaS₆ octahedron, angles 86 to 94°]", "Na2": "6 S at 2.88 Å [NaS₆ octahedron, angles 84 to 96°]", "Pb": "6 S (2 at 2.93 and 4 at 2.94 Å) [PbS₆ octahedron, angles 82 to 98°]", "U": "6 S (2 at 2.67 and 4 at 2.78 Å) [US₆ octahedron, angles 85 to 95°]", "S1": "1 U at 2.67 Å, 3 Na (2 at 2.88 and 1 at 3.13 Å) and 2 Pb at 2.94 Å", "S2": "2 U at 2.78 Å, 3 Na (1 at 2.88 and 2 at 3.02 Å) and 1 Pb at 2.93 Å"}, "lowest_mixture_of_other_formulas": [{"formula": "Na2US3", "space_group": "C2/m", "share_of_atoms": 0.75, "formation_energy_eV_per_atom": -1.719, "structure_is_from": "the Materials Project"}, {"formula": "PbS", "space_group": "Fm-3m", "share_of_atoms": 0.25, "formation_energy_eV_per_atom": -0.666, "structure_is_from": "the Materials Project"}], "energy_above_that_mixture_meV_per_atom": 20}, "structure": {"cell": {"a": 6.98, "b": 4.112, "c": 7.214, "beta": 109.6}, "sites": [["Na", "1a", 0, 0, 0], ["Na", "1f", 0, 0.5, 0.5], ["Pb", "1e", 0.5, 0.5, 0], ["U", "1g", 0.5, 0, 0.5], ["S", "2m", 0.2658, 0, 0.7262], ["S", "2n", 0.269, 0.5, 0.2729]], "relaxed_in": "r²SCAN", "before_relaxation": {"source": "a calculated one from the Alexandria database", "space_group": "P2/m", "cell": {"a": 7.038, "b": 4.082, "c": 7.252, "beta": 109.47}, "sites": [["Na", "1a", 0, 0, 0], ["Na", "1f", 0, 0.5, 0.5], ["Pb", "1e", 0.5, 0.5, 0], ["U", "1g", 0.5, 0, 0.5], ["S", "2m", 0.2671, 0, 0.7249], ["S", "2n", 0.2724, 0.5, 0.2754]]}}, "notes_on_the_results": {"notes": ["Through its 6 S, Na1 shares edges with 6 Na, 4 Pb and 2 U, and corners with 6 U. Through its 6 S, Na2 shares edges with 6 Na, 2 Pb and 4 U, and corners with 6 Pb. Through its 6 S, Pb shares edges with 6 Na, 2 Pb and 4 U, and corners with 6 Na. Through its 6 S, U shares edges with 6 Na, 4 Pb and 2 U, and corners with 6 Na.", "The magnetic order is undecided, since the lowest states are too close to rank with confidence.", "Spin–orbit coupling changes the gap by at most a third, and on average narrows the direct gaps by under a third of the least one, so the bands are taken not to be inverted by it."]}, "run_times": {"relaxation_and_ground_state": ["The learned potential PET-OMat, first guess at the structure, which DFT may not use (8 atoms): 10 s on 4 vCPUs (Intel Xeon).", "r²SCAN single point, 8 runs (8 atoms): from 8 s (54 k-points, spin-polarised) to 44 s (140 k-points, spin-polarised, light settings) on 4 vCPUs (Intel Xeon), summing to 3.8 min.", "r²SCAN single point, 15 runs (spin-polarised): from 7 s (16 atoms, 48 k-points, light settings) to 27 s (32 atoms, 30 k-points, light settings) on 16 vCPUs (Intel Xeon), summing to 3.8 min.", "r²SCAN relaxation (8 atoms, 224 k-points, spin-polarised, 6 steps): 1.8 min on 16 vCPUs (Intel Xeon).", "r²SCAN single point with band energies, 3 runs (16 atoms, spin-polarised): from 18 s (36 k-points, bands at 12 k-points) to 70 s (120 k-points, bands at 110 k-points) on 16 vCPUs, summing to 1.9 min.", "r²SCAN+SOC single point with band energies, 2 runs (16 atoms, 36 k-points): 19 s (bands at 12 k-points) and 51 s (with a search for the band edges over many further k-points) on 16 vCPUs.", "Together these used 2.6 vCPU-hours."]}}